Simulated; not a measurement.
{"formula": "CuPdP2O7", "space_group": "C2/c", "property": "lattice thermal conductivity", "of": {"temperature_K": 600}, "method": {"name": "the phonons' Boltzmann equation with three-phonon, four-phonon and isotope scattering but none by spins, and wave-like tunnelling between branches, on forces from r²SCAN", "program": "The DFT code, phono3py 4.13 and FourPhonon 1.3, with our own scripts for the force constants", "known_error": "In our test of r²SCAN near 300 K on 44 crystals that are bonded in three dimensions, it lay typically 13% above single crystals' measured values and 50% above polycrystals', and one in ten was off by a factor of 2. None of those was a metal or a magnet, or held hydrogen."}, "notes": ["The crystal is taken as perfectly ordered, and any mixing of its elements on one kind of site, as in a solid solution, would usually lower the conductivity, and greatly if their masses differ widely.", "The conductivity is a mean over directions, for the perfect lattice as it is at 0 K, whether or not that survives to this temperature.", "The force constants were fitted to the forces in 70 randomly displaced supercells, with Born charges found by perturbation theory with PBEsol+U, on the crystal as relaxed in that, with a U of 7 eV on Cu.", "The forces are those of the ferromagnetic state that was calculated, at 0 K. Heat that the spins carry is left out, and so is their scattering of phonons. That scattering would lower the lattice's part, above all where the spins are disordered. In our test at 300 K, MnF₂, MnO and MnTe, and NiO and Fe₂O₃ with a U, came out at 0.7 to 1.4 times their measured conductivities, but Cr₂O₃ at 3.4 times.", "The strongest bonds set the cubic forces' share, which says little of a loosely held atom.", "The carriers' medians are weighted by the heat that each mode carries, and that of the free path needn't be the product of the other two. These medians follow whichever modes still carry the heat, so more scattering can raise them.", "Branches are counted from the lowest at each wavevector.", "The phonons' mesh has 270 wavevectors, and a listed mode's share of the heat is that of all its equivalent wavevectors together. The modes nearest Γ also stand for the longer waves that the mesh misses, so their shares, and those of the lowest frequencies, depend on the mesh. The four-phonon rates are sampled at random, so the lifetime and share of a mode that is scattered mostly that way can be far off.", "Tunnelling between branches is in the conductivity, and is left out of the shares of the heat and of the medians.", "An element's sites are numbered in the order in which the structure lists them.", "The heat capacity and the diffusivity too are the vibrations' alone.", "Wavevectors q are in the reciprocal axes of the conventional cell.", "The remaining notes are on the crystal's structure and ground state.", "r²SCAN can choose the wrong magnetic order, or give one to a crystal that really has none."], "caution": "The crystal's structure or ground state is in some doubt; see the notes after the results.", "values": {"conductivity_W_per_m_K": 2.4, "conductivity_by_axis_W_per_m_K": {"a": 3.0, "b": 1.8, "c": 2.4}, "principal_conductivities_W_per_m_K": [1.8, 2.4, 3.0], "isotopically_pure_conductivity_W_per_m_K": 2.4, "conductivity_in_100_nm_grains_W_per_m_K": 2.1, "conductivity_by_axis_within_one_100_nm_grain_W_per_m_K": {"a": 2.5, "b": 1.6, "c": 2.1}, "frequency_below_which_heat_is_carried_in_100_nm_grains_cm-1": {"50%": 62, "90%": 246}, "percent_of_heat_by_the_lowest_three_branches_in_100_nm_grains": 60, "lattice_thermal_diffusivity_mm2_per_s": 0.82, "isochoric_heat_capacity_MJ_per_m3_K": 2.94, "heat_carriers": {"median_free_path_nm": 13, "median_speed_km_per_s": 2.8, "median_lifetime_ps": 4.3, "percent_of_heat_capacity_that_carries_half_the_heat": 0.7}, "frequency_below_which_heat_is_carried_cm-1": {"50%": 55, "90%": 214}, "percent_of_heat_by_frequency_cm-1": {"0 to 50": 44, "50 to 100": 31, "100 to 150": 10, "150 to 200": 4, "200 to 250": 3, "250 to 300": 1, "300 to 350": 1, "350 to 400": 2, "over 400": 4}, "percent_of_heat_by_branch": {"1": 29, "2": 21, "3": 17, "4": 3, "5": 4, "6": 4, "7 to 66": 23}, "modes_that_carry_the_most_heat": [{"branch": 3, "at": "q = (0, 0, 1/5)", "equivalent_wavevectors": 2, "frequency_cm-1": 39, "speed_km_per_s": 4.7, "lifetime_ps": 11, "percent_of_heat": 2.9}, {"branch": 3, "at": "q = (1/3, 0, 0)", "equivalent_wavevectors": 2, "frequency_cm-1": 52, "speed_km_per_s": 5.7, "lifetime_ps": 6.8, "percent_of_heat": 2.7}, {"branch": 1, "at": "q = (0, 1/9, 1/5)", "equivalent_wavevectors": 4, "frequency_cm-1": 18, "speed_km_per_s": 2.9, "lifetime_ps": 16, "percent_of_heat": 2.5}, {"branch": 2, "at": "q = (1/3, 0, 0)", "equivalent_wavevectors": 2, "frequency_cm-1": 32, "speed_km_per_s": 3.7, "lifetime_ps": 15, "percent_of_heat": 2.5}, {"branch": 1, "at": "q = (1/3, 1/9, 0)", "equivalent_wavevectors": 4, "frequency_cm-1": 26, "speed_km_per_s": 2.7, "lifetime_ps": 18, "percent_of_heat": 2.5}, {"branch": 2, "at": "q = (0, 0, 1/5)", "equivalent_wavevectors": 2, "frequency_cm-1": 33, "speed_km_per_s": 3.7, "lifetime_ps": 15, "percent_of_heat": 2.4}, {"branch": 1, "at": "q = (1/3, 0, 0)", "equivalent_wavevectors": 2, "frequency_cm-1": 29, "speed_km_per_s": 3.5, "lifetime_ps": 16, "percent_of_heat": 2.4}, {"branch": 3, "at": "q = (1/3, 1/9, 0)", "equivalent_wavevectors": 4, "frequency_cm-1": 60, "speed_km_per_s": 4.4, "lifetime_ps": 5.8, "percent_of_heat": 2.2}], "heat_capacity_weighted_anharmonic_linewidth_percent_of_frequency": 3.8, "cubic_forces_at_classical_thermal_displacements_percent_of_harmonic": 18, "four_phonon_percent_of_heat_carrying_phonons_scattering": 34, "tunnelling_percent_of_conductivity": 22}, "structure": {"cell": {"a": 12.946, "b": 5.159, "c": 8.129, "beta": 99.37}, "sites": [["Cu", "4c", 0.25, 0.25, 0], ["Pd", "4a", 0, 0, 0], ["P", "8f", 0.1116, 0.3724, 0.2659], ["O", "4e", 0, 0.5142, 0.25], ["O", "8f", 0.1128, 0.265, 0.0869], ["O", "8f", 0.1155, 0.161, 0.3966], ["O", "8f", 0.1943, 0.4232, 0.8005]], "relaxed_in": "r²SCAN", "starting_structure": "a guess, made by putting other elements into another crystal's structure, and relaxing or resizing it with learned potentials"}, "ground_state": {"method": "r²SCAN", "program": "dft", "energy_above_hull_meV_per_atom": 0, "magnetic_order": "ferromagnetic", "kind_of_order_is_decided_in_this_method": false}, "notes_on_the_results": {"notes": ["The direction of the lowest principal value lies along b.", "The conductivity would be 50% higher without four-phonon scattering, and unchanged in the relaxation-time approximation.", "Our own correction for the longest sound waves, which phono3py's mesh samples poorly, gives 13% of the conductivity.", "The grains' walls are taken to scatter every phonon. The conductivity in grains includes 0.54 W/(m K) of tunnelling, which was calculated again with the walls' scattering added to the modes' widths. The values by axis within one grain include tunnelling.", "Tunnelling isn't calculated again for the mean values without four-phonon scattering and with one isotope of each element, but is held at 0.54 W/(m K).", "By the fitted force constants, the lowest optical mode at Γ is 79 cm⁻¹, with 42% of its kinetic energy on Pd, 34% on Cu and 22% on O; and the lowest mode of the waves that double the cell, at q = (1/2, 1/2, 1/2), is 57 cm⁻¹, with 41% of its kinetic energy on O (13% on O4 and 13% on O2), 23% on P, 22% on Pd and 14% on Cu. A mode can be low because its atoms are heavy, so these shares needn't show which atom is held most loosely.", "A separate calculation of its harmonic spectrum, by frozen waves, found no imaginary mode at its own wavevectors.", "The remaining notes are on the crystal's structure and ground state.", "The magnetic order is undecided, since the lowest states are too close to rank with confidence.", "The gap depends on the order: in r²SCAN and on the same k-points, another state, with opposed spins and no net moment, has a gap that is 0.17 eV wider.", "Without a U, the gap in r²SCAN of a compound with moments on an open d shell can be several times too narrow."]}, "run_times": {"this_property": ["Drawing of randomly displaced supercells: 2 s on 4 vCPUs (AMD EPYC).", "r²SCAN single point, 74 runs (spin-polarised): from 16 s (66 atoms, 2×2×2 k-mesh) to 69 s (110 atoms, 2×2×2 k-mesh) on 16 vCPUs, summing to 47 min.", "PBEsol+U single point, 4 runs (22 atoms, spin-polarised): from 9 s (24 k-points, light settings) to 14 s (36 k-points) on 4 vCPUs (AMD EPYC), summing to 47 s.", "PBEsol+U single point, 2 runs (22 atoms, spin-polarised): 15 s (162 k-points) and 20 s (192 k-points) on 16 vCPUs (AMD EPYC).", "PBEsol+U search for the lowest filling of the orbitals, 2 runs (22 atoms, 12 k-points, spin-polarised, light settings): 9 to 29 s each on 4 vCPUs (AMD EPYC).", "PBEsol+U relaxation (22 atoms, 72 k-points, spin-polarised, 8 steps): 27 s on 16 vCPUs (Intel Xeon).", "PBEsol+U single point with band energies, 3 runs (22 atoms, 162 k-points, spin-polarised): from 14 s (bands at 10 k-points) to 35 s (bands at 148 k-points) on 16 vCPUs (AMD EPYC), summing to 68 s.", "PBEsol+U DFPT permittivity and Born charges with their ground state (22 atoms, 100 k-points, further k-points of its own for the field's response, spin-polarised): 68 s on 16 vCPUs (AMD EPYC).", "phono3py and FourPhonon, phonon Boltzmann transport with three-phonon scattering and randomly sampled four-phonon processes, after a fit of force constants to given forces (22 atoms, 270 three-phonon q-points): 6.0 min on 16 vCPUs (AMD EPYC).", "Together these used 15 vCPU-hours."]}}